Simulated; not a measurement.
{"formula": "RbHIF7", "space_group": "P-1", "property": "electric field gradients and quadrupole couplings", "method": {"name": "r²SCAN", "program": "dft", "known_error": "In our tests on 74 crystals, 83 quadrupole couplings of various elements lay typically 10% from the measured ones, and within 25% four times in five, though small ones can be far off."}, "notes": ["The gradients are for atoms at rest. Vzz is the tensor's principal value of largest size. A coupling is the size of eQVzz/h, for the isotope's tabulated quadrupole moment Q (Stone, IAEA, INDC(NDS)-0833, 2021). A site's number counts its element's sites in the structure's order.", "Spin–orbit coupling is left out, which can move the gradients at and beside I. In our tests it moved some heavy elements' by next to nothing, and Bi's in Bi₂Se₃ by over half.", "Our tests had no ²H.", "The remaining notes are on the crystal's structure and ground state.", "The gap of a halide in r²SCAN is typically 25 to 35% too narrow, by our tests.", "With spin–orbit coupling a gap in r²SCAN is usually too narrow, so it needn't be nearer the real one than the gap without."], "caution": "Some of these results are doubtful; see the notes after them.", "values": {"sites": {"Rb": {"Vzz_1e21_V_per_m2": 2.12, "asymmetry": 0.73, "isotope": "87Rb", "quadrupole_coupling_size_MHz": 6.85, "highest_NQR_line_MHz": 3.72}, "H": {"Vzz_1e21_V_per_m2": 1.99, "asymmetry": 0.02, "isotope": "2H", "quadrupole_coupling_size_MHz": 0.138, "highest_NQR_line_MHz": 0.104}, "I": {"Vzz_1e21_V_per_m2": -32.6, "asymmetry": 0.04, "Vzz_axis": "towards a neighbouring F", "isotope": "127I", "quadrupole_coupling_size_MHz": 542, "highest_NQR_line_MHz": 162}, "F1": {"Vzz_1e21_V_per_m2": -5.11, "asymmetry": 0.93}, "F2": {"Vzz_1e21_V_per_m2": 16.7, "asymmetry": 0.13}, "F3": {"Vzz_1e21_V_per_m2": 16.2, "asymmetry": 0.14}, "F4": {"Vzz_1e21_V_per_m2": 16.7, "asymmetry": 0.04}, "F5": {"Vzz_1e21_V_per_m2": 16.4, "asymmetry": 0.15}, "F6": {"Vzz_1e21_V_per_m2": 22.6, "asymmetry": 0.03}, "F7": {"Vzz_1e21_V_per_m2": 17.1, "asymmetry": 0.11}}}, "structure": {"cell": {"a": 5.12, "b": 7.986, "c": 8.152, "alpha": 110.05, "beta": 105.22, "gamma": 92.75}, "sites": [["Rb", "2i", 0.1573, 0.3304, 0.2337], ["H", "2i", 0.1906, 0.7081, 0.5563], ["I", "2i", 0.3086, 0.1502, 0.7447], ["F", "2i", 0.0498, 0.8382, 0.5275], ["F", "2i", 0.117, 0.3406, 0.8565], ["F", "2i", 0.2131, 0.0325, 0.8995], ["F", "2i", 0.2797, 0.611, 0.5902], ["F", "2i", 0.4001, 0.9936, 0.2865], ["F", "2i", 0.4239, 0.7247, 0.0319], ["F", "2i", 0.4972, 0.3181, 0.6775]], "relaxed_in": "r²SCAN", "starting_structure": "a guess, made by putting other elements into another crystal's structure, and relaxing or resizing it with learned potentials"}, "ground_state": {"method": "r²SCAN", "program": "dft", "energy_above_hull_meV_per_atom": 0, "magnetic_order": "none"}, "notes_on_the_results": {"notes": ["By Löwdin's projections, I's p orbital along the axis of Vzz holds 0.89 electrons, and the two across it 0.71 each on average. These counts move charge from anions to cations, so they compare only between sites with like neighbours, and to about 0.03 electron. In our tests an imbalance of under 0.2 electron followed the gradient poorly.", "Where the asymmetry is near 1, Vzz's sign and axis say little."]}, "run_times": {"this_property": ["r²SCAN single point with electric field gradients (20 atoms, 144 k-points): 22 s on 16 vCPUs (Intel Xeon).", "r²SCAN single point (20 atoms, 144 k-points): 28 s on 16 vCPUs (Intel Xeon).", "Together these used 13 vCPU-minutes."]}}